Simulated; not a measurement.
{"formula": "LaY3Pt2", "space_group": "Pmc2_1", "property": "electric field gradients and quadrupole couplings", "method": {"name": "r²SCAN", "program": "dft", "known_error": "These runs use's own PAW data, which differ from the ground state's."}, "notes": ["The gradients are for atoms at rest. Vzz is the tensor's principal value of largest size. A coupling is the size of eQVzz/h, for the isotope's tabulated quadrupole moment Q (Stone, IAEA, INDC(NDS)-0833, 2021). A site's number counts its element's sites in the structure's order.", "Spin–orbit coupling is left out, which can move the gradients at and beside Pt. In our tests it moved some heavy elements' by next to nothing, and Bi's in Bi₂Se₃ by over half."], "caution": "Some of these results are doubtful; see the notes after them.", "structure": {"cell": {"a": 4.853, "b": 8.93, "c": 7.219}, "sites": [["La", "2a", 0, 0.0821, 0], ["Y", "2a", 0, 0.3405, 0.3643], ["Y", "2b", 0.5, 0.1752, 0.6444], ["Y", "2b", 0.5, 0.4212, 0.0155], ["Pt", "2a", 0, 0.3419, 0.7623], ["Pt", "2b", 0.5, 0.1678, 0.2552]], "relaxed_in": "r²SCAN", "starting_structure": "a calculated one from the Alexandria database"}, "values": {"sites": {"La": {"Vzz_1e21_V_per_m2": 5.23, "asymmetry": 0.73, "isotope": "139La", "quadrupole_coupling_size_MHz": 26.0, "highest_NQR_line_MHz": 5.27}, "Y1": {"Vzz_1e21_V_per_m2": 2.88, "asymmetry": 0.45}, "Y2": {"Vzz_1e21_V_per_m2": -3.89, "asymmetry": 0.3}, "Y3": {"Vzz_1e21_V_per_m2": -2.7, "asymmetry": 0.76}, "Pt1": {"Vzz_1e21_V_per_m2": 20.9, "asymmetry": 0.65, "Vzz_axis": "at 38° to its shortest bond (to Y)"}, "Pt2": {"Vzz_1e21_V_per_m2": 24.1, "asymmetry": 0.82, "Vzz_axis": "towards a neighbouring Y"}}}, "ground_state": {"method": "r²SCAN", "program": "dft", "energy_above_hull_meV_per_atom": 11, "magnetic_order": "none"}, "notes_on_the_results": {"notes": ["By Löwdin's projections in the DFT code, Pt1's d orbitals hold 8.94 electrons, and dxy + dx²−y² − (dxz + dyz)/2 − dz² is +0.01, with z along the axis of Vzz; Pt2's d orbitals hold 8.95 electrons, and dxy + dx²−y² − (dxz + dyz)/2 − dz² is −0.01, with z along the axis of Vzz. These counts move charge from anions to cations, so they compare only between sites with like neighbours, and to about 0.03 electron. A positive imbalance makes Vzz more positive, but uneven p orbitals, which aren't counted, often outweigh it.", "The gradient at Pt1 and Pt2 is what is left of large parts that cancel.", "At La, Y1, Y2 and Y3, a coarser mesh of k-points may change the gradient by up to a quarter, or by 0.04 × 10²¹ V/m² where it is small.", "We haven't compared a gradient at Pt1 and Pt2 with measurement, so the known error doesn't cover it.", "Where the asymmetry is near 1, Vzz's sign and axis say little."]}, "run_times": {"this_property": ["r²SCAN single point with electric field gradients (12 atoms, 600 k-points): 96 s on 4 vCPUs (Intel Xeon).", "r²SCAN single point with electric field gradients on a coarser k-mesh as a check (12 atoms, 280 k-points): 90 s on 4 vCPUs (Intel Xeon).", "r²SCAN single point (12 atoms, 280 k-points): 25 s on 16 vCPUs (AMD EPYC).", "Together these used 19 vCPU-minutes."]}}